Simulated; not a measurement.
{"material": "amorphous Ge₂₇Te₇₃", "family": "selector and phase-change alloys", "design": {"base": "Te", "second": "Ge", "second_percent": 27, "third": null, "third_percent": 0, "fourth": null, "fourth_percent": 0}, "nominal_atomic_percent": {"Ge": 27.0, "Te": 73.0}, "method": "One cell of this glass, which learned potentials quenched from the melt and DFT then relaxed. One cell's values scatter about the glass's. The melts were cooled under a load, which was chosen to bring six trial glasses near their measured densities. So fast a quench leaves more disorder than a real glass has, and the composition may really crystallise or unmix. VASP then calculated the cells in r²SCAN+rVV10 at one k-point, without spin. A cell counts as relaxed if no force is over 0.15 eV/Å. A learned potential proposes how the ions follow a strain or a field, and directions in which it slides are pinned. That can leave one cell's modulus a fifth too high. The moduli are Voigt's averages, an upper bound. Neighbours are counted within 0.4 Å of the sum of their covalent radii but not across four-membered rings, and their means are over the atoms. The mean bond length averages each kind of bond's median. The formation energy is from the elements' crystals and molecules, whose runs had their own cutoff and k-meshes, with no correction. The electrons' responses are plain r²SCAN's. The spectrum is of independent electrons on a finer mesh, with the empty bands raised by HSE06's shift. Tauc's line is fitted where α is 100,000 to 400,000 per cm. The index is at 1550 nm, from that spectrum alone. The index leaves out the defects' absorption, below the Tauc gap or under 0.25 eV in r²SCAN. A nearly gapless cell's index can be a fifth from the others'.", "check_against_measurements": {"summary": "Against measurements on chalcogenide films and glasses, this method's mean error, and its root-mean-square error in a change, were: density 3% low and 4% (32 cases, and 1 with no value); Young's modulus 14% low and 20% (32 cases); index 7% high and 11% (18 cases); dielectric constant κ 4% high and 24% (8 cases, and 2 with no value); Tauc gap 22% low and 29% (27 cases). Over amorphous materials of all sorts, they were 1% high and 2% for 50 bond lengths, and 1% high and 13% for 53 coordination numbers. Between like materials the Tauc gap did no better than predicting no change. There were too few cases to judge dielectric constant κ. No formation energy or thermal conductivity was compared.", "properties": {"density": {"bar": "met", "least_change_taken_as_resolved": "10%"}, "Young's modulus": {"bar": "missed, with an error in a change of 20%, against a bar of 13% and 44% for predicting no change", "least_change_taken_as_resolved": "22%"}, "refractive index": {"bar": "missed, with an error in a change of 11%, against a bar of 3.5% and 22% for predicting no change", "least_change_taken_as_resolved": "13%"}, "mean bond length": {"bar": "missed, with an error in a change of 2.7% among films, against a bar of 2% and 22% for predicting no change", "least_change_taken_as_resolved": "4%"}, "mean coordination number": {"bar": "missed, with an error in a change of 13% (15% among films), against a bar of 10% and 69% for predicting no change", "least_change_taken_as_resolved": "17%"}}, "failed": {"Tauc gap, between like materials": "an error in a change of 29%, against a bar of 9% and 24% for predicting no change"}}, "atoms_in_the_cell": {"Ge": 27, "Te": 73}, "density_g_per_cm3": 5.17, "youngs_modulus_gpa": 17.489, "mean_coordination": 2.56, "mean_bond_length_angstrom": 2.658, "formation_energy_ev_per_atom": 0.063, "static_dielectric_constant": 21.481, "refractive_index": 4.027, "tauc_gap_ev": 0.778, "bulk_modulus_gpa": 13.409, "shear_modulus_gpa": 6.818, "electronic_dielectric_constant": 13.096, "hse06_gap_between_levels_at_gamma_ev": 0.85, "failures": [], "structure_from_the_learned_potential": {"cubic_cell_side_angstrom": 15.164, "positions_angstrom": {"Ge": [[11.23, 13.942, 8.268], [13.374, 11.71, 0.679], [4.225, 12.761, 11.492], [3.084, 10.277, 9.267], [5.319, 13.968, 8.538], [14.312, 0.924, 7.808], [13.73, 4.593, 8.26], [5.885, 4.57, 11.339], [12.953, 5.822, 5.118], [10.306, 8.409, 10.704], [8.263, 12.14, 6.521], [13.145, 8.376, 8.1], [3.609, 6.888, 1.252], [10.388, 9.848, 14.344], [12.445, 8.167, 2.322], [0.248, 7.719, 8.808], [8.463, 14.462, 5.778], [2.688, 14.057, 13.024], [7.542, 6.216, 8.205], [13.359, 14.443, 13.128], [9.037, 6.954, 2.201], [0.757, 4.616, 15.14], [4.954, 1.308, 5.713], [8.922, 5.119, 11.875], [5.321, 7.503, 3.975], [7.443, 14.605, 3.497], [10.41, 3.613, 3.333]], "Te": [[7.081, 0.849, 7.287], [3.11, 14.644, 6.114], [0.897, 9.49, 10.521], [8.961, 2.989, 13.305], [13.17, 14.289, 0.576], [13.8, 13.648, 8.514], [13.679, 5.265, 14.048], [3.19, 13.035, 3.876], [0.321, 13.088, 12.356], [6.383, 14.057, 11.039], [14.728, 8.196, 0.542], [11.715, 6.239, 7.672], [0.005, 4.418, 6.117], [2.562, 10.011, 6.683], [10.936, 15.129, 5.95], [10.544, 7.371, 0.063], [2.68, 5.213, 13.489], [3.473, 14.02, 0.339], [11.031, 1.172, 2.618], [5.003, 6.936, 8.189], [0.858, 1.976, 9.462], [3.476, 1.383, 8.866], [0.59, 2.123, 0.702], [7.541, 12.73, 14.115], [6.371, 8.519, 6.108], [8.058, 5.629, 5.698], [1.952, 7.34, 6.858], [3.382, 8.907, 3.091], [0.467, 10.719, 1.577], [6.349, 12.267, 3.223], [13.237, 1.777, 12.551], [12.8, 9.928, 6.063], [14.113, 13.783, 4.504], [12.618, 4.741, 2.566], [12.54, 9.666, 10.259], [6.777, 8.176, 1.897], [15.031, 5.631, 10.256], [12.535, 2.938, 15.147], [7.976, 4.015, 9.598], [6.219, 2.423, 12.811], [8.851, 8.488, 8.558], [11.236, 6.101, 11.491], [8.878, 9.918, 12.238], [5.834, 10.57, 14.223], [10.288, 11.497, 8.05], [11.87, 10.852, 2.589], [0.884, 13.942, 2.545], [4.937, 4.854, 4.229], [1.107, 6.048, 2.189], [8.816, 0.135, 1.361], [14.456, 1.343, 5.213], [2.551, 3.711, 3.204], [3.677, 5.11, 10.218], [8.559, 10.942, 4.239], [3.22, 11.133, 0.073], [12.483, 2.434, 8.966], [5.938, 11.633, 7.423], [2.721, 12.92, 9.355], [9.887, 3.471, 5.892], [4.832, 10.204, 11.432], [6.942, 6.699, 12.403], [8.371, 4.452, 2.012], [10.246, 15.134, 10.38], [9.459, 11.649, 0.778], [3.353, 1.971, 0.123], [4.225, 3.468, 7.01], [10.422, 7.719, 4.251], [3.006, 1.506, 12.519], [5.804, 1.433, 3.284], [14.308, 8.147, 4.522], [12.798, 10.605, 13.561], [2.718, 7.951, 14.116], [11.303, 13.133, 12.028]]}}, "structure_relaxed_by_dft": {"cubic_cell_side_angstrom": 15.357, "positions_angstrom": {"Ge": [[11.584, 14.223, 8.336], [13.555, 11.861, 0.732], [4.094, 12.931, 11.613], [2.775, 10.692, 9.342], [5.348, 13.994, 8.598], [14.644, 1.01, 7.895], [13.967, 4.711, 8.341], [5.922, 4.623, 11.333], [13.188, 5.872, 5.196], [10.349, 8.453, 10.795], [8.567, 12.279, 6.692], [13.217, 8.46, 8.232], [3.52, 6.97, 1.211], [10.457, 9.943, 14.41], [12.773, 8.643, 2.77], [0.185, 7.911, 8.871], [8.694, 14.615, 5.943], [2.645, 14.202, 13.254], [7.572, 6.443, 8.193], [13.527, 14.642, 13.344], [9.126, 7.092, 1.979], [0.776, 4.559, 15.253], [5.175, 1.294, 5.89], [9.007, 5.087, 11.922], [5.408, 7.601, 4.032], [7.624, 14.74, 3.697], [10.538, 3.712, 3.338]], "Te": [[7.229, 0.69, 7.538], [3.253, 14.865, 6.243], [0.726, 9.693, 10.638], [9.05, 2.781, 13.056], [13.336, 14.447, 0.615], [14.148, 13.93, 8.657], [13.833, 5.256, 14.274], [3.214, 13.123, 4.066], [0.271, 13.16, 12.69], [6.22, 14.271, 11.236], [14.553, 8.268, 0.768], [11.861, 6.261, 7.817], [0.092, 4.552, 6.212], [2.399, 10.409, 6.783], [11.147, 0.082, 6.046], [10.468, 7.407, 15.12], [2.524, 5.385, 13.457], [3.63, 14.016, 0.318], [11.189, 1.243, 2.71], [5.078, 7.245, 8.143], [1.015, 2.045, 9.555], [3.628, 1.395, 9.049], [0.626, 2.059, 0.664], [7.583, 12.707, 14.257], [6.286, 8.899, 6.138], [8.07, 5.816, 5.641], [1.908, 7.681, 6.914], [3.344, 8.88, 3.164], [0.366, 10.684, 1.679], [6.43, 12.412, 3.558], [13.385, 1.774, 12.716], [12.78, 10.191, 6.339], [14.323, 14.072, 4.515], [12.986, 4.407, 2.789], [12.642, 9.633, 10.484], [6.825, 8.297, 1.911], [15.284, 5.796, 10.306], [12.717, 2.96, 15.339], [8.04, 4.2, 9.548], [6.221, 2.424, 12.741], [9.12, 8.555, 8.507], [11.297, 6.162, 11.656], [8.984, 10.141, 12.248], [5.875, 10.572, 14.136], [10.717, 11.722, 8.137], [11.948, 11.157, 2.651], [0.985, 14.035, 2.619], [5.1, 4.935, 4.321], [1.139, 5.875, 2.231], [9.075, 15.267, 1.578], [14.67, 1.423, 5.281], [2.69, 3.758, 3.281], [3.74, 5.161, 10.218], [8.708, 11.05, 4.393], [3.474, 11.237, 0.094], [12.796, 2.509, 9.059], [6.666, 11.583, 8.281], [2.549, 13.287, 9.478], [9.676, 3.511, 5.838], [4.668, 10.359, 11.21], [7.044, 6.655, 12.551], [8.659, 4.536, 1.755], [10.474, 15.303, 10.427], [9.41, 11.632, 0.743], [3.376, 1.993, 0.152], [4.402, 3.457, 7.167], [10.661, 7.612, 4.04], [2.987, 1.499, 12.792], [6.115, 1.474, 3.495], [14.491, 8.342, 4.778], [12.909, 10.815, 13.773], [2.345, 8.01, 14.333], [11.513, 13.339, 12.153]]}}, "run_times": ["melt and quench on a learned NEP in LAMMPS, and an anneal on PET-MAD-S 1.6, 6 runs (100 atoms): 964 to 1,213 s each on 4 vCPUs (AMD EPYC).", "r²SCAN+rVV10 relaxation in VASP, 6 runs (100 atoms): 458 to 2,765 s each on 16 vCPUs (AMD EPYC, Intel Xeon).", "r²SCAN response to a field in VASP, 2 runs (100 atoms): 1,487 to 1,848 s each on 16 vCPUs (Intel Xeon).", "r²SCAN+rVV10 force constants in VASP, 2 runs (100 atoms): 672 to 897 s each on 16 vCPUs (AMD EPYC).", "r²SCAN+rVV10 elastic constants in VASP, 5 runs (100 atoms): 918 to 1,917 s each on 16 vCPUs (AMD EPYC, Intel Xeon).", "HSE06 levels in VASP, 4 runs (100 atoms): 189 to 236 s each on 16 vCPUs (AMD EPYC, Intel Xeon).", "r²SCAN optical spectrum in VASP, 4 runs (100 atoms): 505 to 1,231 s each on 16 vCPUs (AMD EPYC, Intel Xeon).", "r²SCAN response to a field in VASP, with no result, 2 runs: 80 to 84 s each on 16 vCPUs (AMD EPYC, Intel Xeon).", "r²SCAN+rVV10 elastic constants in VASP, with no result: 212 s on 16 vCPUs (Intel Xeon)."]}